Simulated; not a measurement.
{"formula": "Y5Ir2Te2", "space_group": "Cmce", "property": "magnetic ground state among collinear orders", "method": {"name": "r²SCAN+rVV10", "program": "dft", "known_error": "On metals with no moment on V to Ni or in an f shell in our tests, it told rightly whether a magnet has a net moment or is an antiferromagnet in 4 of 7, gave moments to 7 of 18 that have no magnetic order, and made weak magnets' moments several times too large. Its competing phases and elements may have used any of our builds. Put on one zero, their energies agreed within 0.13 meV per atom in nine of ten, but about one magnetic run in fifty ended in another state."}, "notes": ["The moments are spins alone, and a site's is that within a sphere whose radius is about 0.4 of its atom's shortest bond.", "A label such as Y1 counts that element's sites, in the structure's order.", "The values with spin–orbit coupling rest on a further run, with no atom moved and the spins started along c. All the others leave it out.", "The polarisation is averaged over about 0.1 eV."], "caution": "Some of these results are doubtful; see the notes after them.", "structure": {"cell": {"a": 15.602, "b": 7.735, "c": 7.708}, "sites": [["Y", "4a", 0, 0, 0], ["Y", "16g", 0.1175, 0.1603, 0.3412], ["Ir", "8f", 0, 0.139, 0.6379], ["Te", "8d", 0.2092, 0, 0]], "relaxed_in": "r²SCAN+rVV10", "starting_structure": "a calculated one from the Alexandria database"}, "values": {"magnetic_order": "ferromagnetic", "kind_of_order_is_decided_in_this_method": false, "net_moment_μB_per_formula_unit": 0.99, "magnetisation_T": 0.05, "site_moments_μB": {"Y1": 0.05, "Y2": 0.07}, "spin_polarisation_at_fermi_level_percent": 16, "with_spin_orbit": {"net_spin_moment_μB_per_formula_unit": 0.51}, "without_it_on_the_same_k_points": {"net_spin_moment_μB_per_formula_unit": 0.94}, "list_of_orders": [{"order": "parallel spins", "energy_meV_per_magnetic_atom": 0}, {"order": "no moments", "energy_meV_per_magnetic_atom": 4.0}]}, "ground_state": {"method": "r²SCAN+rVV10", "program": "dft", "energy_above_hull_meV_per_atom": 12}, "notes_on_the_results": {"notes": ["By their coarse meshes of k-points, the list's energies can be several meV off.", "The magnetic order is undecided, since a rougher run with opposed spins, which are slight within the atomic spheres, ended near or below parallel spins and wasn't followed up. The values are for the lowest of the other states. The pairs that Te bridges at over 140° are Y–Te–Y at 6.17 Å (146°) and 6.22 Å (147°). DFT often gives a metal weak moments that the real one lacks, so this one's may not be real.", "No state is clearly lower than this one, of those found from seven collinear starts. The list's distances and energies, per Y, are from rougher runs with fewer k-points, on the structure relaxed from parallel spins. With the full k-points, and relaxed only where that promised a gain, the best other state lies 4.8 meV per Y higher. One rougher run, whose opposed spins are slight within the atomic spheres, ended 2.5 meV per Y above parallel spins, and isn't counted among the other states. So parallel spins may lead by less or not at all.", "Spin–orbit coupling takes the ground state's density of states at the Fermi level from 0.46 to 0.64 per eV per atom. So large a change may come from a sharp peak, and is then unreliable."]}}